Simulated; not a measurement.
{"formula": "Sb2Te2S", "space_group": "R-3m", "property": "Raman spectrum", "method": {"name": "harmonic modes at Γ, from force constants by displacements in r²SCAN+rVV10, and Raman tensors by perturbation theory in r²SCAN, with Placzek's formula for a powder's areas at 532 nm and 300 K, off resonance", "program": "The DFT code, with our own scripts for the modes, their symmetries and their areas", "known_error": "In our tests on 40 insulators, half of 110 measured Raman lines were met within 1.4%, and nine in ten within 7%."}, "notes": ["Strongest means of largest area. Widths aren't calculated, and a narrow line may stand taller.", "Only a few kinds of bond are examined in naming a mode's motion, so it may also stretch others.", "The values leave out spin–orbit coupling.", "The remaining notes are on the crystal's structure and ground state.", "Without spin–orbit coupling, a narrow gap in r²SCAN+rVV10 of a compound of Sb, Te, Hg or Tl can be too wide as well as too narrow.", "With spin–orbit coupling a gap in r²SCAN+rVV10 is usually too narrow, so it needn't be nearer the real one than the gap without."], "caution": "Some of these results are doubtful; see the notes after them.", "structure": {"cell": {"a": 4.156, "c": 30.055}, "sites": [["Sb", "6c", 0, 0, 0.3887], ["Te", "6c", 0, 0, 0.2199], ["S", "3a", 0, 0, 0]], "relaxed_in": "r²SCAN+rVV10", "starting_structure": "a calculated one from the Alexandria database"}, "values": {"lines_allowed_by_symmetry": 4, "strongest_line_cm-1": null, "strongest_line_percent_of_area": null, "strongest_line_efficiency_1e-9_per_cm_per_sr": null, "total_efficiency_1e-9_per_cm_per_sr": null, "lines": [{"frequency_cm-1": 42, "symmetry": "Eg", "area_percent_of_strongest": null, "kinetic_energy_and_motion": "Sb 61%, Te 39%"}, {"frequency_cm-1": 70, "symmetry": "A1g", "area_percent_of_strongest": null, "kinetic_energy_and_motion": "Te 62%, Sb 38%"}, {"frequency_cm-1": 121, "symmetry": "Eg", "area_percent_of_strongest": null, "kinetic_energy_and_motion": "Te 61%, Sb 39%; stretches Sb–Te"}, {"frequency_cm-1": 189, "symmetry": "A1g", "area_percent_of_strongest": null, "kinetic_energy_and_motion": "Sb 62%, Te 38%; stretches Sb–Te"}], "optical_modes_by_where_symmetry_allows_them": {"Raman": "2A1g + 2Eg", "infrared": "2A2u + 2Eu"}, "mean_electronic_permittivity": null}, "ground_state": {"method": "r²SCAN+rVV10", "program": "dft", "energy_above_hull_meV_per_atom": 2, "magnetic_order": "none"}, "notes_on_the_results": {"notes": ["In r²SCAN+rVV10 the crystal has almost no gap, so any laser would be in resonance.", "In r²SCAN+rVV10 the least direct gap is only 0.28 eV, under our limit of 0.7 eV, below which a response of third order depends strongly on the gap, and may not be converged. So the lines' areas, the permittivity and any longitudinal frequency are unsettled, and nothing that rests on them counts as a value.", "Its lines under 50 cm⁻¹ aren't counted among the strongest, in the shares or in the efficiencies. They lie close to the laser's own line, and their areas go nearly as the inverse square of an unsure frequency. As calculated, and in percent of the strongest line above 50 cm⁻¹, the area is 24 at 42 cm⁻¹.", "By the unsettled areas, the line of largest area above 50 cm⁻¹, at 121 cm⁻¹ and of symmetry Eg, has an efficiency of 740149 × 10⁻⁹ per cm and steradian, and 76% of the area of all the lines above 50 cm⁻¹. Together, they have 969235 × 10⁻⁹ per cm and steradian.", "With a least direct gap of only 0.28 eV in r²SCAN+rVV10, the Raman strengths are rough, and in our test a gap of 1.2 eV gave ZnO the wrong strongest line. They grow fast as a gap narrows, so any error in the gap shows in them, and a laser of 2.33 eV that is near the real gap, or above it, gives other strengths, by resonance.", "A separate calculation of its harmonic spectrum, by frozen waves, found no imaginary mode at its own wavevectors."]}, "run_times": {"this_property": ["r²SCAN+rVV10 finite-difference Γ-point phonons with their ground state, 2 runs (5 atoms): 22 s (338 k-points) and 62 s (1,058 k-points) on 16 vCPUs (AMD EPYC).", "r²SCAN DFPT Raman tensors and χ⁽²⁾ with their ground state (5 atoms, 6×6×6 k-mesh, 10×10×10 k-mesh for the density and further k-points of its own for the field's response): 7.2 min on 16 vCPUs (AMD EPYC).", "Together these used 2.3 vCPU-hours."]}}